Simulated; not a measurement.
{"formula": "Am3NbO6", "space_group": "P2_1/c", "property": "refractive index and optical absorption", "method": {"name": "r²SCAN by independent particles, moved to HSE06's gap, without excitons, local fields, phonons or spin–orbit coupling", "program": "dft", "known_error": "In our test on PbTe, whose gap spin–orbit coupling nearly closes, this method falsely made it a solar cell of 28% efficiency."}, "notes": ["Spin–orbit coupling, which is left out, splits a partly filled f shell, and may change the gap and this spectrum markedly.", "The onsets share the error of HSE06's gap. We have no test on such magnets, and in our tests on four magnetic dioxides of actinides HSE06 missed the measured gap by 0.3 eV on average.", "The remaining notes are on the crystal's structure and ground state.", "Nearly all the compounds of Am from which the hull is built are copies of like elements' compounds, so a missing competing phase is likelier than usual.", "A partly filled 5f shell has several states in r²SCAN, and a calculation can end in one that is up to 0.1 eV per atom above the lowest, with another gap and another ranking of the magnetic orders. In our tests against measurement, r²SCAN bound trivalent americium too weakly, by about 0.8 eV for each Am atom, and tetravalent by 0.4. So it can make americium divalent where it really isn't.", "The ground state's moments on americium are the spins alone, without the orbital moments that spin–orbit coupling brings. In trivalent americium, the usual kind, the orbital moment cancels the spin, so americium may really have no moment.", "r²SCAN puts the filled 5f levels of americium too high and the empty ones too low, so the real gap may be much wider than r²SCAN's, as it was by 1.5 to 2 eV in our tests of three dioxides.", "The ground state's band edges weren't searched for again with spin–orbit coupling, so its gap with that may be too wide. The ground state's two gaps alone don't show whether spin–orbit coupling has inverted the bands.", "With spin–orbit coupling a gap in r²SCAN is usually too narrow, unless the bands are inverted, so it needn't be nearer the real one than the gap without.", "r²SCAN can choose the wrong magnetic order, or give one to a crystal that really has none."], "caution": "Some of these results are doubtful; see the notes after them.", "values": {"refractive_index_at_long_wavelengths": 3.26, "electronic_permittivity": 10.6, "refractive_index_at_589_nm": 3.04, "refractive_index_at_589_nm_by_polarisation": {"along b": 2.73, "perpendicular to the ab plane": 3.04, "along a": 3.35}, "birefringence_at_long_wavelengths": 0.769, "birefringence_at_589_nm": 0.615, "abbe_number": null, "onset_of_direct_absorption_at_1_per_μm_eV": 1.06, "onset_above_band_gap_eV": 0.02, "onset_of_direct_absorption_at_10_per_μm_eV": 1.07, "direct_absorption_at_589_nm_per_μm": 26, "efficiency_of_an_ideal_solar_cell_0.5_μm_thick_by_direct_absorption_percent": 31.1}, "structure": {"cell": {"a": 5.812, "b": 5.98, "c": 10.072, "beta": 124.21}, "sites": [["Am", "2a", 0, 0, 0], ["Am", "4e", 0.2713, 0.0578, 0.7497], ["Nb", "2d", 0.5, 0, 0.5], ["O", "4e", 0.1549, 0.0405, 0.2751], ["O", "4e", 0.2877, 0.6853, 0.0634], ["O", "4e", 0.3946, 0.2215, 0.0682]], "relaxed_in": "r²SCAN", "starting_structure": "a guess, made by putting other elements into another crystal's structure, with its cell estimated from like compounds, by learned potentials and a fit to DFT's volumes"}, "ground_state": {"method": "r²SCAN", "program": "dft", "energy_above_hull_meV_per_atom": 11, "magnetic_order": "antiferromagnetic"}, "notes_on_the_results": {"notes": ["Spin–orbit coupling takes much of r²SCAN's gap, so this spectrum, which lacks it, may be far from the real one.", "Every transition is moved up by 0.78 eV, which makes the least direct gap 1.06 eV, as in HSE06. The band gap in HSE06 is 1.04 eV, and without phonons nothing is absorbed between the two.", "The transition across r²SCAN's least direct gap is weak: its Kane energy 2|p|²/m is 0.03 eV, as a mean over polarisations. Several states lie at each end, and the Kane energy is summed over those at one end. No transition at that point up to 3.0 eV higher has a mean Kane energy of 1 eV. But absorption is strong just above that gap, so the transition across the least direct gap doesn't describe the edge.", "The polarisations' onsets lie close together: their spread, from where one reaches 1 per μm to where all do, is 0.04 eV.", "Up to 8 eV, the mean ε₂, smoothed by 0.1 eV, has peaks of 15 at 1.2 eV, 9.0 at 2.2 eV, 3.2 at 3.8 eV and 5.5 at 6.2 eV.", "Light of 589 nm lies above the direct gap, so the index there is the real part of a complex one, which we haven't tested and which can change fast with the wavelength. The mean index doesn't rise from 656 nm to 486, where it is 3.01 and 2.02, so it has no Abbe number.", "Sunlight (AM1.5G) offers 46.0 mA/cm² above the band gap of 1.04 eV, of which a film 500 nm thick on a mirror, with no reflection at its front, absorbs 44.9. With only the radiative loss of a perfect absorber with that gap, a film's efficiency would be 31.1%. That is as uncertain as the absorption near the edge.", "The shift exceeds the gap that it corrects, so the strength of the absorption near the edge is uncertain. Where that absorption is strong, the index is uncertain too, even at long wavelengths. In a magnet one shift for all transitions is crude, and those within an ion's own shell, which colour many such crystals, are missing. With Am, spin–orbit coupling could lower the edge by anything from almost nothing to about 1.2 eV, and no value from this spectrum is corrected for that. If p, d or f levels of Am form a band edge, spin–orbit coupling mixes them, which can brighten a weak or forbidden transition, though not one that parity forbids. r²SCAN misplaces the f levels of Am, so the transitions from or to them are unreliable."]}, "run_times": {"this_property": ["HSE06 single point with band energies, 2 runs (40 atoms, 12 k-points, bands at 8 k-points, spin-polarised): 31 to 50 min each on 32 vCPUs (Intel Xeon).", "PBEsol+U single point, with its SCF unconverged, 2 runs (40 atoms, 9 k-points, spin-polarised): 8.4 to 20 min each on 4 vCPUs (Intel Xeon).", "PBEsol+U single point (40 atoms, 9 k-points, spin-polarised): 5.9 min on 16 vCPUs (Intel Xeon).", "PBEsol+U single point (40 atoms, 9 k-points, spin-polarised): 1.8 min on 4 vCPUs (Intel Xeon).", "PBEsol+U search for the lowest filling of the orbitals (40 atoms, 9 k-points, spin-polarised, light settings): 4.1 min on 16 vCPUs (Intel Xeon).", "r²SCAN single point with independent-particle optics, 2 runs (40 atoms, 72 k-points, spin-polarised): 5.3 min (1 k-point for the optics, 210 empty bands) and 3.5 h (286 empty bands, k·p interpolation between the k-points) on 16 vCPUs (Intel Xeon).", "Together these used 105 vCPU-hours."]}}